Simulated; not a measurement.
{"formula": "Cu2Au4Zn5", "space_group": "P2/m", "property": "Mössbauer parameters", "of": {"nucleus": "197Au"}, "method": {"name": "r²SCAN", "program": "dft", "known_error": "Those of linear gold(I) were 11 to 38% too small, and those of square-planar gold(III) up to 1.9 mm/s off, most of all where the measured one is near zero."}, "notes": ["Spin–orbit coupling is left out, which can move the gradients at and beside Au. In our tests it moved some heavy elements' by next to nothing, and Bi's in Bi₂Se₃ by over half."], "values": {"sites": {"Au1": {"isomer_shift_mm_per_s": null, "quadrupole_splitting_mm_per_s": -1.85, "Vzz_1e21_V_per_m2": -16.6, "asymmetry": 0.57, "Vzz_axis": "along b (towards a neighbouring Au)"}, "Au2": {"isomer_shift_mm_per_s": null, "quadrupole_splitting_mm_per_s": 1.56, "Vzz_1e21_V_per_m2": 14.3, "asymmetry": 0.44, "Vzz_axis": "at 60° to its shortest bond (to Zn)"}}}, "structure": {"cell": {"a": 7.05, "b": 2.813, "c": 8.483, "beta": 90.26}, "sites": [["Cu", "2m", 0.4235, 0, 0.3709], ["Au", "2n", 0.2465, 0.5, 0.6059], ["Au", "2n", 0.2763, 0.5, 0.1269], ["Zn", "1a", 0, 0, 0], ["Zn", "2m", 0.0705, 0, 0.348], ["Zn", "2m", 0.3703, 0, 0.8652]], "relaxed_in": "r²SCAN", "starting_structure": "a calculated one from the Alexandria database"}, "ground_state": {"method": "r²SCAN", "program": "dft", "energy_above_hull_meV_per_atom": 54, "magnetic_order": "none"}, "notes_on_the_results": {"notes": ["The parameters are for atoms at rest. Velocities are for the γ ray of 77.3 keV. The splitting has the sign of eQVzz, for the ground level's tabulated quadrupole moment Q of +547 mb (Stone, IAEA, INDC(NDS)-0833, 2021). A site's number counts its element's sites in the structure's order.", "At Au1 the isomer shift comes out as +1.85 mm/s.", "At Au2 the isomer shift comes out as +1.76 mm/s.", "By Löwdin's projections in the DFT code, Au1's d orbitals hold 9.76 electrons, and dxy + dx²−y² − (dxz + dyz)/2 − dz² is +0.03, with z along the axis of Vzz; Au2's d orbitals hold 9.76 electrons, and dxy + dx²−y² − (dxz + dyz)/2 − dz² is −0.01, with z along the axis of Vzz. These counts move charge from anions to cations, so they compare only between sites with like neighbours, and to about 0.03 electron. A positive imbalance makes Vzz more positive, but uneven p orbitals, which aren't counted, often outweigh it.", "The isomer shift is against a source in Pt, from the density at the nucleus by a straight line that is fitted to the measured shifts of 12 sites. It misses those by nearly a fifth of their range, so the shift isn't given as a value."]}, "run_times": {"this_property": ["r²SCAN single point with electric field gradients (11 atoms, 1,092 k-points): 57 s on 4 vCPUs (Intel Xeon).", "r²SCAN single point with electric field gradients on a coarser k-mesh as a check (11 atoms, 520 k-points): 26 s on 4 vCPUs (Intel Xeon).", "r²SCAN single point (11 atoms, 520 k-points): 30 s on 16 vCPUs (AMD EPYC).", "Together these used 14 vCPU-minutes."]}}